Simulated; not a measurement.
{"formula": "Ti3Si", "space_group": "Pmmn", "property": "optical response and colour of a metal", "method": {"name": "r²SCAN", "program": "dft", "known_error": "In our tests on 21 metals, its reflectance near 633 nm missed the measured one by 4 percentage points in the median, but by 19 to 28 in copper, TiN and AuAl₂, and in an earlier test by 38 in VN."}, "notes": ["The spectrum is that of independent particles, without local fields or spin–orbit coupling. The free electrons' damping isn't calculated, but taken as 0.1 eV. The transitions between bands are smeared by 0.1 eV, and their lifetimes, which would smooth peaks and dips, are left out.", "A reflectance is a flat surface's at normal incidence, and the colour is that of its mirror reflection in daylight. They and ε are means over polarisations. The film is free-standing and has that mean ε, and the sunlight is AM1.5G. The sphere is far smaller than the wavelength, and a value for a range is a mean over photon energy.", "The lowest plasmon is taken as the first energy at which ε₁ rises through zero with an ε₂ under 2, or under 5 if that zero is sharp. The strongest peak of energy loss can lie far higher. Over 8 eV ε₁ often grazes zero, so the plasmon can be many eV wide, and another zero could have counted. Its energy hasn't been tested against measurement."], "values": {"unscreened_plasma_energy_of_free_electrons_eV": 2.63, "least_unscreened_plasma_energy_over_polarisations_eV": 2.46, "polarisation_of_plasmon_and_onset": "along b", "lowest_plasmon_eV": 17.74, "interband_onset_eV": null, "reflectance_percent": {"450 nm": 51, "550 nm": 55, "633 nm": 56, "650 nm": 56}, "permittivity_at_633_nm": {"ε1": 1.1, "ε2": 24}, "interband_ε2": {"0.5 eV": 79, "0.75 eV": 50, "1 eV": 36, "1.25 eV": 32, "1.5 eV": 28, "2 eV": 24, "3 eV": 17, "5 eV": 8.0}, "colour_CIELAB": {"L*": 79, "a*": -1, "b*": 3, "C*": 4}, "sunlight_absorbed_by_an_opaque_piece_percent": 42, "daylight_through_a_10_nm_film_percent": 20, "width_of_hyperbolic_range_eV": 0.0, "absorption_of_a_small_sphere_in_water_um2_per_um3": {"400 to 700 nm": 13, "700 to 1350 nm": 4.5}, "mean_interband_ε2_from_800_to_2500_nm": 42}, "structure": {"origin_choice": 2, "cell": {"a": 4.475, "b": 5.398, "c": 5.113}, "sites": [["Ti", "2a", 0.25, 0.25, 0.1188], ["Ti", "4e", 0.25, 0.0029, 0.6495], ["Si", "2b", 0.25, 0.75, 0.1745]], "relaxed_in": "r²SCAN", "starting_structure": "a calculated one from the Open Quantum Materials Database"}, "ground_state": {"method": "r²SCAN", "program": "dft", "energy_above_hull_meV_per_atom": 56, "magnetic_order": "none"}, "notes_on_the_results": {"notes": ["The free electrons' plasma energy is 2.63 eV (2.5 along a, 2.9 along b and 2.5 along c). The plasmon is given for light polarised along b, where the crystal conducts best. That polarisation's ε₁ first rises through zero at 0.34 eV, but with an ε₂ of 109 that is too damped to count as a plasmon. The lowest zero that is sharp, or has little loss, is the plasmon at 17.74 eV.", "For light polarised along b, the ε₂ of the transitions between bands is already over 1 at 0.3 eV, the lowest energy that is looked at, so no onset is given. A clear window, in which it stays under 1 just above the plasmon, is looked for only where the plasmon lies under 5 eV.", "At 633 nm, by axis, ε is 2.2 + 27i along a, 4.7 + 20i along b and −3.5 + 26i along c. Depending on the polarisation, it reflects 57% along a, 50% along b and 60% along c, a contrast of 10 points.", "The absorption of a small sphere of it in water has no strong, clear peak between 0.5 and 5 eV, but rises to 66 μm² per μm³ by 5 eV. The sphere's plasmon needs ε₁ near −3.5 and a small ε₂.", "From 1.78 eV to 3.20 eV, ε₁ is negative for one polarisation and positive for another, and that is the widest of several such stretches. But to count as hyperbolic it has to be larger in size than ε₂ in both, and no such range is 0.05 eV wide. Within that stretch it comes nearest at 2.27 eV, where ε is 1.4 + 23i along a, 4.5 + 22i along b and −4.6 + 22i along c.", "The remaining notes are on the crystal's structure and ground state.", "Another structure of this formula, one from the Materials Project in space group P4_2/n, lies 48 meV per atom below the crystal."]}, "run_times": {"this_property": ["r²SCAN single point with independent-particle optics (8 atoms, 490 k-points, 245-point k-mesh for the optics, 109 bands, k·p interpolation between the k-points): 58 s on 4 vCPUs (AMD EPYC)."]}}